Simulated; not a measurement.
{"formula": "K2TaF7", "space_group": "Pnma", "property": "spin–orbit splittings at the band edges", "method": {"name": "r²SCAN with spin–orbit coupling", "program": "dft", "known_error": "In our tests on 11 semiconductors with no atom heavier than tellurium, r²SCAN's split-off energies were typically 5% under the measured ones (in Carrier and Wei, arXiv:cond-mat/0403409), while its gaps are usually too narrow, and its spin splittings have had only one test against measurement (Sakano et al., arXiv:1205.3005)."}, "notes": ["The bands, and so the gap, were made self-consistent with spin–orbit coupling, with no atom moved.", "The crystal has an inversion, which with time reversal keeps every level twofold, so no band's spins are split.", "The remaining notes are on the crystal's structure and ground state.", "A real form can lie above another if it is made at high pressure or temperature. DFT can also misrank two forms, as r²SCAN puts rutile above anatase, and hcp Co above bcc.", "The gap of a halide in r²SCAN is typically 25 to 35% too narrow, by our tests."], "caution": "The crystal's structure or ground state is in some doubt; see the notes after the results.", "structure": {"cell": {"a": 9.538, "b": 5.79, "c": 11.602}, "sites": [["K", "4c", 0.0752, 0.25, 0.1519], ["K", "4c", 0.1286, 0.25, 0.5332], ["Ta", "4c", 0.2627, 0.25, 0.8535], ["F", "4c", 0.3334, 0.25, 0.0149], ["F", "8d", 0.0807, 0.5306, 0.3474], ["F", "8d", 0.1361, 0.0303, 0.9283], ["F", "8d", 0.2147, 0.0446, 0.7265]], "relaxed_in": "r²SCAN", "starting_structure": "a measured one from the Crystallography Open Database"}, "values": {"r²SCAN_gap_without_the_coupling_eV": 6.41, "r²SCAN_gap_with_the_coupling_eV": 6.33, "valence_top_at": "Γ", "conduction_bottom_at": "Γ", "valence_spin_splitting_meV": 0, "valence_spin_splitting_coefficient_α_eV_Å": 0, "conduction_spin_splitting_meV": 0, "conduction_spin_splitting_coefficient_α_eV_Å": 0}, "ground_state": {"method": "r²SCAN", "program": "dft", "energy_above_hull_meV_per_atom": 12, "magnetic_order": "none"}, "notes_on_the_results": {"notes": ["Without the coupling, neither edge is a threefold level that lies clear of the other bands, so no split-off energy is given.", "The remaining notes are on the crystal's structure and ground state.", "Its volume ends 7% smaller than in the measured structure from which it began, which is beyond the usual error.", "The crystal lies 12 meV per atom above another structure of this formula, a measured one (COD 1530889) in space group P2_1/c."]}, "run_times": {"this_property": ["r²SCAN+SOC single point with band energies (40 atoms, 16 k-points, with a search for the band edges over many further k-points): 48 s on 16 vCPUs (Intel Xeon)."]}}